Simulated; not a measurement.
{"formula": "Na2Li(NH2)3", "space_group": "P4_2/m", "property": "point defect", "of": {"defect": "C on N's site", "site": ["N", "8k", 0.2015, 0.7236, 0.3389]}, "method": {"name": "r²SCAN supercell at one k-point, searched from several starting structures in PBEsol, corrected for its size, and set against HSE06's band edges", "program": "VASP 6.6.1, with our DFT code for the band edges and the permittivity, and pydefect 0.10.1 for the correction", "known_error": "Twenty-four acceptors' levels were 0.26 eV from measured ones on average, and mostly too deep; formation energies were 0.5 eV off for Schottky and Frenkel pairs, nearly all in halides, and a like calculation of neutral oxygen vacancies was 0.8 eV off."}, "notes": ["Charges from +1 to −1 were calculated, in a supercell of 96 atoms whose images lie 8.8 Å apart. There, at one mean-value k-point, away from Γ, VASP relaxed eleven defect structures with PBEsol, and then, with r²SCAN, the best at each charge that the defect held. A relaxation stops, often at its first step in the second functional, once it is predicted to gain under 4 meV more in the first or 8 meV in the second, and that gain is counted. One that runs out of steps may have up to 50 meV left. The size correction (after Kumagai and Oba) uses a static permittivity of 14.7 to 16.1 by axis. Of two sites it is on the one that is lowest at a charge of −1, by 0.04 eV in PBEsol. Its other charges were started only there, and on another site its levels may differ.", "The remaining notes are on the crystal's structure and ground state.", "The gap in r²SCAN is typically 20 to 30% too narrow, by our tests."], "caution": "Some of these results are doubtful; see the notes after them.", "structure": {"cell": {"a": 6.2, "c": 10.866}, "sites": [["Na", "2a", 0, 0, 0], ["Na", "2f", 0.5, 0.5, 0.25], ["Na", "4i", 0, 0.5, 0.1425], ["Li", "4j", 0.3578, 0.3473, 0], ["N", "4j", 0.2742, 0.6607, 0], ["N", "8k", 0.2015, 0.7236, 0.3389], ["H", "8k", 0.0557, 0.6554, 0.3586], ["H", "8k", 0.1652, 0.1627, 0.2266], ["H", "8k", 0.2432, 0.3082, 0.4263]], "relaxed_in": "r²SCAN", "starting_structure": "a calculated one from the Materials Project"}, "values": {"host_band_gap_eV": 3.99, "stable_charges": [1, 0, -1], "transition_levels": [{"charges": "+1/0", "above_valence_band_eV": 1.5, "below_conduction_band_eV": 2.49}, {"charges": "0/-1", "above_valence_band_eV": 2.93, "below_conduction_band_eV": 1.06}], "formation_energy_with_fermi_level_at_valence_band_top_eV": {"+1": 0.9, "0": 2.4, "-1": 5.33}, "formation_energy_with_fermi_level_in_mid_gap_eV": 2.4, "growth_for_these_energies": {"chemical_potentials_from_elements_at_0_K_eV": {"C": -0.39, "N": -0.91}, "in_equilibrium_with": ["solid CH₄ from the Materials Project", "solid NaH from the Materials Project", "solid Na₂CN₂ from the Materials Project", "solid LiNH₂ from the Materials Project"]}, "unpaired_electrons": {"+1": 0, "0": 1, "-1": 0}, "capture_of_a_carrier": {"charge_before": -1, "captures": "hole", "zero_phonon_line_eV": 2.93, "relaxation_energy_eV": 1.15, "mean_phonon_energy_meV": 68, "huang_rhys_factor": 17.0, "classical_barrier_to_nonradiative_capture_eV": 0.69, "emission_peak_if_radiative_eV": 1.78, "emission_width_at_300_K_eV": 0.71}}, "ground_state": {"method": "r²SCAN", "program": "our DFT code", "energy_above_hull_meV_per_atom": 0, "magnetic_order": "none"}, "notes_on_the_results": {"notes": ["Aligned by the mean electrostatic potential, HSE06's valence-band top lies 0.65 eV below r²SCAN's, and its conduction-band bottom 0.21 eV above r²SCAN's, whose gap is 3.13 eV with the supercell's settings. Unless it is said below, a deep level stays put while those edges move, so its depth changes by that edge's shift.", "At a charge of −1, it has 2 H at 1.12 Å, where N had 2 H at 1.02 Å. At a charge of 0, with one unpaired electron and 83% of the atoms' spin on one C, it has 2 H at 1.11 Å, where N had 2 H at 1.02 Å. At a charge of +1, it has 2 H at 1.09 Å and 1 N at 1.26 Å, where N had 2 H at 1.02 Å, and lies 0.6 Å off the site, and one N atom has moved 2.8 Å towards the defect's site.", "By these energies the crystal can't form from H₂ and N₂ at 1000 K and 1 bar (−0.71 eV for H and −1.03 eV for N), so the growth that needs the least of those gases is taken, whether or not it is the best.", "At a charge of −1 the defect can capture a hole from the valence-band top, which frees 2.93 eV. The atoms then move, by 2.1 amu^½ Å in mass-weighted distance, and give 1.15 eV to phonons, so the emission peaks at 1.78 eV. Of that relaxation, 0.64 eV is the correction for the cell's size, mostly for the ions' polarisation beyond it. The motion and its forces are only those within the cell. By the forces that set off that motion, the phonons' mean energy is 68 meV, and so the Huang–Rhys factor is 17. That makes the band 0.66 eV wide at half its height in the cold, and 0.71 eV at 300 K. The two states' parabolas cross 0.69 eV up, which is the classical barrier to capture without light. Any error in HSE06's gap passes into these energies. Stiff modes rule the phonons' mean energy, so the Huang–Rhys factor is a lower bound. The hole is taken from its band's edge, though by this method it first traps itself in this crystal, by 0.92 eV, which would lower the zero-phonon line by as much. In our tests in GaN, this method's emission peaks were 0.15 to 0.9 eV too low.", "Only the nearest neighbours are listed, so longer bonds may be left out. HSE06 often makes so wide a gap too narrow, by a few tenths of an eV or, in the widest, by over 2 eV, so levels may lie further from one edge or both than is given, and one just inside the true gap may be missed. The edges' error also passes into the formation energies of charged states, and of those with a shallow or localised carrier."]}, "run_times": {"this_property": ["Our DFT code, r²SCAN single point (48 atoms, 36 k-points): 14 s on 4 vCPUs (Intel Xeon).", "Our DFT code, HSE06 single point with band energies (48 atoms, 18 k-points, bands at 1 k-point): 89 s on 16 vCPUs (Intel Xeon).", "Our DFT code, r²SCAN single point with band energies (48 atoms, 75 k-points, bands at 4 k-points): 7 s on 16 vCPUs (Intel Xeon).", "Our DFT code, r²SCAN DFPT Γ-point phonons, permittivity and Born charges with their ground state (48 atoms, 36 k-points, further k-points of its own for the field's response): 76 s on 16 vCPUs (AMD EPYC).", "pydefect, finite-size charge corrections, 11 runs: 2 s each on 4 vCPUs, summing to 22 s.", "Its runs, timed or not, include those on the perfect crystal, and any on an element, but not those behind its hull of competing phases."]}}